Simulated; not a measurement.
{"formula": "Cs4Pr6OsI13", "space_group": "C2/m", "property": "magnetic ground state among collinear orders", "method": {"name": "r²SCAN+rVV10", "program": "our DFT code", "known_error": "On insulators without a U in our tests, it told rightly whether a magnet has a net moment or is an antiferromagnet in 124 of 135, missed measured ordered moments by 0.4 μB on average, and gave an order to 9 of 22 that really have none. Its competing phases and elements may have used any of our builds. Put on one zero, their energies agreed within 0.13 meV per atom in nine of ten, but about one magnetic run in fifty ended in another state."}, "notes": ["The moments are spins alone, and a site's is that within a sphere whose radius is about 0.4 of its atom's shortest bond.", "A label such as Pr1 counts that element's sites, in the structure's order.", "The values leave out spin–orbit coupling.", "Pr is calculated as trivalent, with its 4f electrons held in the core, so their moment and levels are left out. Its PAW file is pslibrary's, regenerated with an added f projector that was set by agreement with VASP.", "The ground state's values with spin–orbit coupling are our DFT code's without it, plus the changes that VASP finds in r²SCAN, since our DFT code can't add it with our PAW files that hold 4f electrons in the core."], "caution": "Some of these results are doubtful; see the notes after them.", "values": {"magnetic_order_without_4f_moments": "antiferromagnetic", "kind_of_order_is_decided_in_this_method": true, "net_moment_without_4f_moments_μB_per_formula_unit": 0.0, "site_moments_without_4f_moments_μB": {"Pr1": [0.04, -0.04], "Pr2": [0.05, -0.05], "Os": [0.07, -0.07], "I5": [0.01, -0.01]}, "list_of_orders": [{"order": "spins opposed in all of the Os–Pr1 pairs at 2.74 Å, half of the Pr2–Pr2 pairs at 4.99 Å, half of the Pr1–Pr2 pairs at 6.60 Å and all of the Pr1–Pr1 pairs at 6.89 Å", "energy_meV_per_magnetic_atom": -0.6}, {"order": "the ground state's order (spins opposed in all of the Os–Pr1 pairs at 2.74 Å, none of the Pr2–Pr2 pairs at 4.99 Å, none of the Pr1–Pr2 pairs at 6.60 Å and all of the Pr1–Pr1 pairs at 6.89 Å)", "energy_meV_per_magnetic_atom": -0.5}, {"order": "spins opposed in all of the Os–Pr1 pairs at 2.74 Å, half of the Pr2–Pr2 pairs at 4.99 Å, half of the Pr1–Pr2 pairs at 6.60 Å and none of the Pr1–Pr1 pairs at 6.89 Å", "energy_meV_per_magnetic_atom": -0.4}, {"order": "parallel spins", "energy_meV_per_magnetic_atom": 0}, {"order": "spins opposed in all of the Os–Pr1 pairs at 2.74 Å, all of the Pr2–Pr2 pairs at 4.99 Å, all of the Pr1–Pr2 pairs at 6.60 Å and all of the Pr1–Pr1 pairs at 6.89 Å", "energy_meV_per_magnetic_atom": 0.4}]}, "structure": {"cell": {"a": 14.4, "b": 13.775, "c": 12.367, "beta": 119.82}, "sites": [["Cs", "4g", 0, 0.2856, 0], ["Cs", "4i", 0.3222, 0, 0.2091], ["Pr", "4i", 0.0102, 0, 0.7275], ["Pr", "8j", 0.1602, 0.1452, 0.5852], ["Os", "2c", 0, 0, 0.5], ["I", "2a", 0, 0, 0], ["I", "4h", 0, 0.3304, 0.5], ["I", "4i", 0.3733, 0, 0.7243], ["I", "8j", 0.1663, 0.1668, 0.3259], ["I", "8j", 0.191, 0.164, 0.8623]], "relaxed_in": "r²SCAN+rVV10", "starting_structure": "a calculated one from the Materials Project"}, "ground_state": {"method": "r²SCAN+rVV10", "program": "our DFT code", "energy_above_hull_meV_per_atom": 0}, "notes_on_the_results": {"notes": ["By their coarse meshes of k-points, the list's energies can be several meV off.", "Spins are opposed in all of the Os–Pr1 pairs at 2.74 Å and in all of the Os–Pr2 pairs at 2.83 Å. The pairs that I bridges at over 140° are Pr–I–Pr at 6.60 Å (171°), all parallel; and Pr–I–Pr at 6.89 Å (180°), all opposed. Each spin is spread over several atoms or lies between them. The spin density's absolute value adds up to 1.27 μB per formula unit, and the moments within atomic spheres, without their signs, to 0.39. The state that counts as parallel spins has a net moment of 1.00 μB per formula unit.", "This is the lowest state found from 15 collinear starts. The list's distances and energies, per Pr or Os atom, are from rougher runs with fewer k-points, on the structure relaxed from parallel spins. With the full k-points, and relaxed only where that promised a gain, this state lies 0.2 meV per Pr or Os atom below parallel spins. Relaxing this order promised next to no gain, so its structure is the one to which the parallel start relaxed. Most of the moment lies outside the spheres of the atoms that count as magnetic, so these energies aren't couplings between those atoms' spins. The list leaves out the starts that lost their opposed spins, or that were compared only on other k-points, and some higher states. With the full k-points, the start that is lowest in the list ends 0.2 meV per Pr or Os atom above this order, before either is relaxed. On the structure relaxed from parallel spins, this order lies 0.2 meV per Pr or Os atom below them with the full k-points, and 0.2 below them with a finer mesh.", "The ground state's band edges weren't searched for again with spin–orbit coupling, so its gap with that may be too wide.", "In r²SCAN+rVV10, a gap as narrow as this crystal's is often half the real one, or less."]}}